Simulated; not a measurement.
{"material": "amorphous Ho₀.₈Zr₀.₂O₁.₃₇N₀.₁₅ on GaN", "family": "amorphous insulators on GaN and silicon carbide", "design": {"channel": "GaN", "host": "Ho", "guest": "Zr", "share": 0.2, "nitrogen": 0.1}, "what": "band alignment of amorphous Ho₀.₈Zr₀.₂O₁.₃₇N₀.₁₅ on GaN(0001)", "method": "The line-up is the mean of 10 stacks in r²SCAN, and the insulator's edges are the median of 6 vibrating cells in dielectric-dependent PBE0. All were quenched with the learned potential PET-MAD. The channel's edges are HSE06's, with spin–orbit coupling. The code is our DFT code, but for the channel's lattice and spin–orbit shift and the permittivity, which are VASP's. The interfaces are abrupt, with no interlayer. A stack has a gap if r²SCAN gives it over 0.3 eV at its one k-point. The others are averaged in, and the barriers are unsound if they are the majority. The optical permittivity is from r²SCAN in VASP.", "check_against_measurements": {"summary": "Barriers for holes were compared with 18 photoemission values from three groups, mostly of simple oxides on GaN. A change of insulator within one group's values was 0.63 eV off, against 1.03 eV for predicting no change, but among the metal oxides alone it was hardly better than predicting no change. Barriers for electrons failed the same check (1.6 eV off, no better than no change), and oxynitrides, the interface's own dipole and the other properties are unchecked.", "properties": {"barrier for holes": {"bar": "missed, with an error in a change of 0.63 eV, where 0.5 was allowed and predicting no change gives 1.03", "least_change_taken_as_resolved": "0.65 eV"}}, "failed": {"barrier for electrons": "an error in a change of 1.63 eV, against a bar of 0.50 and 1.60 for predicting no change"}}, "caveats": ["The learned potential treated Ho as Y. DFT has Ho with its 4f shell in the core, so the edges leave out any 4f levels.", "The hybrid's gaps of these glasses can miss those of real films by about 2 eV either way. Silica's is 9.9 eV against a measured 8.9 (Afanas'ev and Stesmans, 2000), and MgO's barriers on GaN are 2.3 eV for holes and 0.1 for electrons, against a measured 1.2 and 2.8 (Supardan and colleagues, 2019)."], "caution": "Some of these results are doubtful; see the notes after them.", "percent_of_stacks_with_a_gap": 100.0, "channel_gap_ev": 3.154, "values": {"electron_barrier_ev": 1.427, "hole_barrier_ev": 0.197, "insulator_gap_ev": 4.779, "density_g_cm3": 7.896, "optical_permittivity": 4.147}, "standard_errors_of_sampling": {"electron_barrier_ev": 0.129, "hole_barrier_ev": 0.124, "insulator_gap_ev": 0.101, "density_g_cm3": 0.038, "optical_permittivity": 0.03}, "definitions": "The barrier for holes is the channel's valence edge less the insulator's, and that for electrons is the insulator's conduction edge less the channel's. By our own rule, the glass's valence edge passes over one filled level for every 20 anions, which in oxides usually puts it 0.2 to 0.7 eV under the highest, and with nitrogen can put it further. Its conduction edge passes over up to as many empty levels that are spread over fewer than ten atoms.", "notes_on_the_results": {"known_limit": "Against 12 measured cases on GaN and SiC, ten of this method's conduction edges were within about 0.8 eV, as often high as low. MgO's was about 3 eV too low, and that of an oxide of Al and Ti 1.5 eV too high. So a change in the barrier for electrons between insulators was no better than predicting none. Where our DFT code holds a lanthanide's 4f shell in the core, it uses pslibrary's PAW files with an added f projector. That projector was set by agreement with VASP, so a repeat in VASP isn't wholly independent. "}, "run_times": ["r²SCAN and HSE06 on the channel's crystal in our DFT code (4 atoms): 11 s on 16 vCPUs (Intel Xeon).", "melt, quench and vibrations of the glass with PET-MAD, 6 runs (101 atoms): 1,975 to 2,127 s each on 4 vCPUs (AMD EPYC).", "r²SCAN relaxation of the glass in our DFT code, 6 runs (101 atoms): 141 to 811 s each on 16 vCPUs (AMD EPYC, Intel Xeon).", "levels of the glass in our DFT code, once with HSE06 and twice with dielectric-dependent PBE0, 6 runs (101 atoms): 231 to 613 s each on 16 vCPUs (AMD EPYC, Intel Xeon).", "melt and quench of the insulator on the channel with PET-MAD, 10 runs (280 atoms): 1,167 to 1,548 s each on 16 vCPUs (AMD EPYC, Intel Xeon).", "r²SCAN relaxation of the stack in our DFT code, 10 runs (370 atoms): 350 to 778 s each on 16 vCPUs (AMD EPYC, Intel Xeon)."]}